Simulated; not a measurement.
{"formula": "Hg2WBr8", "space_group": "P-1", "property": "orbital make-up of the electronic states", "method": {"name": "r²SCAN+rVV10, with Löwdin's projections of the states", "program": "our DFT code", "known_error": "In our tests on 61 crystals, our DFT code and VASP agreed within 0.05 eV on a centre and 1 point on a share nine times in ten, but another choice of orbitals often changes a share by 10 to 60% of itself, and typically moves a centre by 0.1 eV, or by 0.3 for an early metal's d and 0.7 for a metal's p."}, "notes": ["Our DFT code projects the states on free atoms' orbitals, made orthogonal by Löwdin's method, and our own script averages over energy, so counts and shares are approximate.", "A shell's centre is the mean energy of the middle 80% of its filled states, over all its element's atoms, and its marks are the means around their 10% and 90% points. Its count includes its share of the bonds, so a formally empty shell has one too.", "Energies are from the valence-band top, and states are counted down to −17 eV. A shell may have gaps between its marks, so its centre is a mean and needn't be a level. Weight in a distant band can pull a mark far out, and the centre too.", "The shares of the highest filled and the lowest empty state are means over any states that are degenerate with them. Those within 0.3 eV can differ, since a flatter band nearby can outweigh that state.", "The rest of the states lies in shells that aren't named, such as most elements' outer s, or in no orbital, as between the atoms. Most metals' empty p shells aren't projected on, so their neighbours' counts and shares take in part of that weight.", "These states are calculated without spin–orbit coupling, which would split Br 4p, Hg 5d and W 5d."], "caution": "The crystal's structure or ground state is in some doubt; see the notes after the results.", "values": {"filled_shells": {"Hg 5d": {"electrons_per_atom": 10.0, "centre_eV": -6.54, "lower_mark_eV": -6.9, "upper_mark_eV": -5.3}, "W 5d": {"electrons_per_atom": 4.6, "centre_eV": null, "lower_mark_eV": null, "upper_mark_eV": -0.1}, "Br 4p": {"electrons_per_atom": 5.3, "centre_eV": -3.02, "lower_mark_eV": -5.3, "upper_mark_eV": -1.5}}, "shares_within_0.3_eV_of_the_valence_band_top_percent": {"W 5d": 60, "Br 4p": 20, "Hg 5d": 1, "the rest": 19}, "shares_within_0.3_eV_of_the_conduction_band_bottom_percent": {"W 5d": 67, "Br 4p": 29, "the rest": 4}, "shares_of_the_highest_filled_state_percent": {"W 5d": 59, "Br 4p": 24, "Hg 5d": 1, "the rest": 17}, "shares_of_the_lowest_empty_state_percent": {"W 5d": 71, "Br 4p": 25, "the rest": 3}}, "structure": {"cell": {"a": 6.88, "b": 6.765, "c": 8.152, "alpha": 91.11, "beta": 80.93, "gamma": 62.26}, "sites": [["Hg", "2i", 0.2982, 0.6285, 0.3505], ["W", "1a", 0, 0, 0], ["Br", "2i", 0.0988, 0.0645, 0.275], ["Br", "2i", 0.1933, 0.5885, 0.0415], ["Br", "2i", 0.3184, 0.3499, 0.5689], ["Br", "2i", 0.3528, 0.9616, 0.8522]], "relaxed_in": "r²SCAN+rVV10", "starting_structure": "a calculated one from the Alexandria database"}, "ground_state": {"method": "r²SCAN+rVV10", "program": "our DFT code", "energy_above_hull_meV_per_atom": 65, "magnetic_order": "none"}, "notes_on_the_results": {"notes": ["Part of W 5d lies far down, among the s bands, which pull its lower mark down to −8.5 eV, and can pull its centre too, which comes out at −3.41 eV, so neither is given as a value.", "The remaining notes are on the crystal's structure and ground state.", "Started from a learned potential's guess instead, DFT relaxes the crystal into another form, with space group C2/m and 30.43 Å³ per atom, which is 36 meV per atom lower, and which the energy above the hull doesn't count.", "At its size, the gap in r²SCAN+rVV10 is typically 20 to 40% too narrow, by our tests, and can be under half the real one."]}, "run_times": {"this_property": ["Our DFT code, r²SCAN+rVV10 single point with density of states (11 atoms, 100 k-points, 700-point k-mesh for the density of states): 54 s on 16 vCPUs (Intel Xeon)."]}}